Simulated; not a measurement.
{"series": "F atoms in place of O in amorphous InGaZnO₄ of low density (5.24 g/cm³)", "what_changes": "the site, named by the metals about the O that was taken out", "about": "These values are gathered from the members' own records, and the series may have further members that aren't given here. A pair of members is compared in the methods that have both. The methods disagree on it if two put it in opposite orders, each by more than any stated margin, and it's otherwise too close to tell if one is within that margin. Signs are counted likewise. A percentage is null where the mean size is within the margin. Agreement between methods doesn't show that they're right.", "quantities": [{"quantity": "the level (+1/−1) from the conduction edge, in eV", "methods_and_checks": ["Plane-wave PAW DFT in our DFT code, in periodic amorphous cells of about 72 metal atoms that a learned potential quenched and r²SCAN relaxed. r²SCAN found the structures, and the hybrids are single points there. DD-PBE0 has 1/ε∞ of exact exchange, and HISS is a double range-separated hybrid. Each site is an O that was chosen at random, apart from its cell's others. \"HSE06, relaxed\" is no single point, but has each structure converged again in HSE06. At each charge DFT relaxed starting structures about the site. Where a first round of those gave a form of the wanted sort, with an even number of electrons, a learned potential proposed more. The lowest form of that sort was taken, which needn't be the lowest in the cell. Where hops were searched, it then settled, step by step, into any lower minimum that it reaches with its charge kept, either over less than 0.2 eV or, if that minimum is no hop away, by a way no higher than its lowest hop. The film wasn't annealed about it. At +1 it's the ion F⁻ at the chosen O's site, or within 2.5 Å of it. At −1, r²SCAN searched for a form that traps two further electrons on metals, of which one lies within 4.2 Å of that site or of the ion. Where there is none, or the level (+1/−1) lies over the conduction edge, it's a shallow donor as far as this search shows, and any such trap is at most metastable. Its starts had the ion at or beside its site, so that form and level are for an ion that has had no time to diffuse away. Parting into a neutral vacancy and a distant ion is often lower, and is estimated apart, where both were calculated. That adds the vacancy's formation energy to that of the added ion that is its cell's lowest in r²SCAN, with no interaction or barrier. Charge 0 wasn't searched, since all three traps of one electron that we tested gave it to the band in a larger cell. A formation energy has the Fermi level at the same method's conduction edge, counts F from ½F₂ and O from ½O₂ at rest, and has Kumagai and Oba's correction for a charge's images. A level (q/q′) is the Fermi level at which those charges' lowest forms tie. Unless they say otherwise, levels are counted from the same method's conduction edge in the perfect cell, with its atoms at rest, so a positive one is in the band. The valence edge is that cell's highest filled level, and a level under it means that the holes would rather be in the band. Two charges' forms may lie at different places, and what is calculated from both then includes the energy of that move. A site that has no such form, as one that traps nothing, has no value. At 30 sites of ten such defects in three compositions, r²SCAN's search was repeated with up to twice the starts and other random shakes. Of their 55 forms, 51 kept their energy within 0.05 eV. The other four differed by 0.3 to 0.5 eV (20 to 35% of r²SCAN's mean gap), two each way, so a search can miss a lower form. The two that fell were among the five traps beside F or Cl, so the level (+1/−1) may well be too high, there by 0.15 eV. In cells four times as large, relaxed again in r²SCAN at the lower cutoff and with no new search, 55 formation energies moved by 0.13 eV, and 39 levels by 0.12 (root mean squares; both about 9% of that gap). Those of charged added O, of two holes and of two trapped electrons moved by up to 0.5. At the same structures, 16 r²SCAN levels differed in VASP by 0.04 eV, and 47 formation energies by 0.08 (root mean squares; 3 and 6% of that gap). From each method's conduction edge, 27 two-electron levels of added O, and of N, F or Cl in an O's place, lay on average 0.60 eV higher in r²SCAN than in the RPA with G₀W₀'s edge, and 0.42 higher in HSE06 (20 and 14% of G₀W₀'s gap). DD-PBE0's and HISS's differed from the RPA's by 2 and 4% of it (root mean squares). No energy or level of this defect in an amorphous film was compared with a measurement, so those and their trends with composition are unchecked. In crystals, the enthalpies of making ZnF₂ and GaF₃ from their metals' oxides and F₂, with O₂ given off, were compared with measured ones, at 298 K and with r²SCAN's harmonic modes. HSE06's were 2.5% off (0.05 eV for each F; a root mean square), within our bar of 0.2 eV, r²SCAN's and DD-PBE0's 3%, and HISS's 6%. In crystalline In₂O₃ and ZnO, r²SCAN's search found no form that traps further electrons. That agrees with measured films of In₂O₃ and (Mg,Zn)O, in which F is a shallow donor, though most of their F gives no carrier. HSE06's gap of amorphous InGaZnO₄ is 21% under measured ones, and DD-PBE0's and HISS's are 8 to 9% over."], "members": [{"member": "cell 1, site 110 (InGaZn)", "note": "One of its forms is shallow in r²SCAN.", "r²SCAN": 0.4, "DD-PBE0": -0.21, "HISS": 0.04, "HSE06, relaxed": 0.19}, {"member": "cell 1, site 167 (InGaZn)", "r²SCAN": 0.29, "HSE06": 0.09, "DD-PBE0": -0.4, "HISS": -0.19, "HSE06, relaxed": 0.06}, {"member": "cell 2, site 117 (In2Zn2)", "note": "Its charges' forms lie 3.0 Å apart. A form of it settled lower while its hops were searched. One of its forms is shallow in r²SCAN.", "DD-PBE0": -0.07, "HISS": 0.0, "HSE06, relaxed": 0.47}, {"member": "cell 2, site 87 (In2Zn)", "note": "One of its forms is shallow in r²SCAN.", "HSE06": 0.5, "DD-PBE0": 0.03, "HISS": 0.3, "HSE06, relaxed": 0.45}, {"member": "cell 3, site 140 (Ga2Zn)", "HSE06": 0.47, "DD-PBE0": 0.01, "HISS": 0.31, "HSE06, relaxed": 0.42}, {"member": "cell 3, site 156 (Ga2Zn)", "note": "Its charges' forms lie 2.8 Å apart.", "r²SCAN": 0.62, "DD-PBE0": -0.01, "HISS": 0.23, "HSE06, relaxed": 0.43}, {"member": "cell 4, site 124 (In2Zn2)", "note": "One of its forms is shallow in r²SCAN.", "DD-PBE0": 0.03, "HISS": 0.32, "HSE06, relaxed": 0.47}, {"member": "cell 4, site 93 (Ga2Zn)", "note": "One of its forms is shallow in r²SCAN.", "HSE06": 0.68, "DD-PBE0": 0.17, "HISS": 0.37, "HSE06, relaxed": 0.64}, {"member": "cell 5, site 109 (Ga2Zn)", "note": "Its charges' forms lie 3.3 Å apart.", "r²SCAN": 0.8, "HSE06": 0.56, "DD-PBE0": 0.08, "HISS": 0.26, "HSE06, relaxed": 0.53}, {"member": "cell 5, site 151 (Ga2Zn)", "note": "One of its forms is shallow in r²SCAN.", "HSE06": 0.46, "DD-PBE0": -0.03, "HISS": 0.17, "HSE06, relaxed": 0.43}, {"member": "cell 6, site 159 (In2Ga)", "note": "One of its forms is shallow in r²SCAN.", "DD-PBE0": 0.16, "HISS": 0.42, "HSE06, relaxed": 0.57}, {"member": "cell 6, site 94 (In2Ga)", "note": "A form of it settled lower while its hops were searched. One of its forms is shallow in r²SCAN.", "DD-PBE0": 0.29, "HSE06, relaxed": 0.65}, {"member": "cell 7, site 142 (Ga2Zn2)", "note": "Its charges' forms lie 2.9 Å apart. A form of it settled lower while its hops were searched.", "HSE06": 0.42, "DD-PBE0": -0.05, "HISS": 0.19, "HSE06, relaxed": 0.37}, {"member": "cell 7, site 77 (InGaZn)", "r²SCAN": 0.38, "HSE06": 0.19, "DD-PBE0": -0.3, "HISS": -0.08}, {"member": "cell 8, site 117 (InZn2)", "note": "One of its forms is shallow in r²SCAN.", "HSE06": 0.62, "DD-PBE0": 0.16, "HISS": 0.41, "HSE06, relaxed": 0.57}, {"member": "cell 8, site 75 (Ga2Zn)", "r²SCAN": 0.83, "HSE06": 0.57, "DD-PBE0": 0.09, "HISS": 0.32, "HSE06, relaxed": 0.53}]}, {"quantity": "the formation energy at charge +1, in eV", "methods_and_checks": ["Plane-wave PAW DFT in our DFT code, in periodic amorphous cells of about 72 metal atoms that a learned potential quenched and r²SCAN relaxed. r²SCAN found the structures, and the hybrids are single points there. DD-PBE0 has 1/ε∞ of exact exchange, and HISS is a double range-separated hybrid. Each site is an O that was chosen at random, apart from its cell's others. \"HSE06, relaxed\" is no single point, but has each structure converged again in HSE06. At each charge DFT relaxed starting structures about the site. Where a first round of those gave a form of the wanted sort, with an even number of electrons, a learned potential proposed more. The lowest form of that sort was taken, which needn't be the lowest in the cell. Where hops were searched, it then settled, step by step, into any lower minimum that it reaches with its charge kept, either over less than 0.2 eV or, if that minimum is no hop away, by a way no higher than its lowest hop. The film wasn't annealed about it. At +1 it's the ion F⁻ at the chosen O's site, or within 2.5 Å of it. At −1, r²SCAN searched for a form that traps two further electrons on metals, of which one lies within 4.2 Å of that site or of the ion. Where there is none, or the level (+1/−1) lies over the conduction edge, it's a shallow donor as far as this search shows, and any such trap is at most metastable. Its starts had the ion at or beside its site, so that form and level are for an ion that has had no time to diffuse away. Parting into a neutral vacancy and a distant ion is often lower, and is estimated apart, where both were calculated. That adds the vacancy's formation energy to that of the added ion that is its cell's lowest in r²SCAN, with no interaction or barrier. Charge 0 wasn't searched, since all three traps of one electron that we tested gave it to the band in a larger cell. A formation energy has the Fermi level at the same method's conduction edge, counts F from ½F₂ and O from ½O₂ at rest, and has Kumagai and Oba's correction for a charge's images. A level (q/q′) is the Fermi level at which those charges' lowest forms tie. Unless they say otherwise, levels are counted from the same method's conduction edge in the perfect cell, with its atoms at rest, so a positive one is in the band. The valence edge is that cell's highest filled level, and a level under it means that the holes would rather be in the band. Two charges' forms may lie at different places, and what is calculated from both then includes the energy of that move. A site that has no such form, as one that traps nothing, has no value. At 30 sites of ten such defects in three compositions, r²SCAN's search was repeated with up to twice the starts and other random shakes. Of their 55 forms, 51 kept their energy within 0.05 eV. The other four differed by 0.3 to 0.5 eV (20 to 35% of r²SCAN's mean gap), two each way, so a search can miss a lower form. The two that fell were among the five traps beside F or Cl, so the level (+1/−1) may well be too high, there by 0.15 eV. In cells four times as large, relaxed again in r²SCAN at the lower cutoff and with no new search, 55 formation energies moved by 0.13 eV, and 39 levels by 0.12 (root mean squares; both about 9% of that gap). Those of charged added O, of two holes and of two trapped electrons moved by up to 0.5. At the same structures, 16 r²SCAN levels differed in VASP by 0.04 eV, and 47 formation energies by 0.08 (root mean squares; 3 and 6% of that gap). From each method's conduction edge, 27 two-electron levels of added O, and of N, F or Cl in an O's place, lay on average 0.60 eV higher in r²SCAN than in the RPA with G₀W₀'s edge, and 0.42 higher in HSE06 (20 and 14% of G₀W₀'s gap). DD-PBE0's and HISS's differed from the RPA's by 2 and 4% of it (root mean squares). No energy or level of this defect in an amorphous film was compared with a measurement, so those and their trends with composition are unchecked. In crystals, the enthalpies of making ZnF₂ and GaF₃ from their metals' oxides and F₂, with O₂ given off, were compared with measured ones, at 298 K and with r²SCAN's harmonic modes. HSE06's were 2.5% off (0.05 eV for each F; a root mean square), within our bar of 0.2 eV, r²SCAN's and DD-PBE0's 3%, and HISS's 6%. In crystalline In₂O₃ and ZnO, r²SCAN's search found no form that traps further electrons. That agrees with measured films of In₂O₃ and (Mg,Zn)O, in which F is a shallow donor, though most of their F gives no carrier. HSE06's gap of amorphous InGaZnO₄ is 21% under measured ones, and DD-PBE0's and HISS's are 8 to 9% over."], "members": [{"member": "cell 1, site 110 (InGaZn)", "r²SCAN": -0.87, "HSE06": -0.58, "DD-PBE0": -0.06, "HISS": -0.16, "HSE06, relaxed": -0.54}, {"member": "cell 1, site 167 (InGaZn)", "note": "Its own metals are InZn.", "HSE06": -0.45, "DD-PBE0": 0.02, "HSE06, relaxed": -0.42}, {"member": "cell 2, site 117 (In2Zn2)", "note": "Its own metals are InZn2. A form of it settled lower while its hops were searched.", "r²SCAN": -1.47, "HSE06": -1.14, "DD-PBE0": -0.46, "HISS": -0.37}, {"member": "cell 2, site 87 (In2Zn)", "r²SCAN": -1.34, "DD-PBE0": -0.57, "HSE06, relaxed": -1.02}, {"member": "cell 3, site 140 (Ga2Zn)", "note": "Its own metals are GaZn.", "r²SCAN": -0.86, "HSE06": -0.67, "DD-PBE0": -0.2, "HISS": -0.39, "HSE06, relaxed": -0.62}, {"member": "cell 3, site 156 (Ga2Zn)", "note": "Its own metals are GaZn.", "r²SCAN": -0.9, "HSE06": -0.63, "DD-PBE0": -0.08, "HISS": -0.14, "HSE06, relaxed": -0.57}, {"member": "cell 4, site 124 (In2Zn2)", "note": "Its own metals are InZn2.", "r²SCAN": -1.19, "HSE06": -0.93, "DD-PBE0": -0.42, "HISS": -0.6}, {"member": "cell 4, site 93 (Ga2Zn)", "note": "Its own metals are GaZn.", "HSE06": -0.8, "HISS": -0.4}, {"member": "cell 5, site 109 (Ga2Zn)", "r²SCAN": -0.47, "DD-PBE0": 0.25, "HISS": 0.1, "HSE06, relaxed": -0.21}, {"member": "cell 5, site 151 (Ga2Zn)", "note": "Its own metals are Ga2.", "r²SCAN": -0.56, "HSE06": -0.37, "DD-PBE0": 0.12, "HISS": -0.04, "HSE06, relaxed": -0.34}, {"member": "cell 6, site 159 (In2Ga)", "HSE06": -0.86, "DD-PBE0": -0.37, "HISS": -0.57}, {"member": "cell 6, site 94 (In2Ga)", "note": "Its own metals are In3. A form of it settled lower while its hops were searched.", "r²SCAN": -0.87, "HSE06": -0.59, "DD-PBE0": -0.08, "HISS": -0.22}, {"member": "cell 7, site 142 (Ga2Zn2)", "note": "Its own metals are GaZn2. A form of it settled lower while its hops were searched.", "r²SCAN": -0.43, "HSE06": -0.27, "HISS": 0.1, "HSE06, relaxed": -0.21}, {"member": "cell 7, site 77 (InGaZn)", "r²SCAN": -0.98, "HISS": -0.39, "HSE06, relaxed": -0.68}, {"member": "cell 8, site 117 (InZn2)", "r²SCAN": -1.15, "DD-PBE0": -0.4, "HISS": -0.51, "HSE06, relaxed": -0.87}, {"member": "cell 8, site 75 (Ga2Zn)", "note": "Its own metals are Ga2.", "r²SCAN": -1.22, "HSE06": -1.01, "HISS": -0.67, "HSE06, relaxed": -0.96}]}, {"quantity": "the formation energy at charge −1, in eV", "methods_and_checks": ["Plane-wave PAW DFT in our DFT code, in periodic amorphous cells of about 72 metal atoms that a learned potential quenched and r²SCAN relaxed. r²SCAN found the structures, and the hybrids are single points there. DD-PBE0 has 1/ε∞ of exact exchange, and HISS is a double range-separated hybrid. Each site is an O that was chosen at random, apart from its cell's others. \"HSE06, relaxed\" is no single point, but has each structure converged again in HSE06. At each charge DFT relaxed starting structures about the site. Where a first round of those gave a form of the wanted sort, with an even number of electrons, a learned potential proposed more. The lowest form of that sort was taken, which needn't be the lowest in the cell. Where hops were searched, it then settled, step by step, into any lower minimum that it reaches with its charge kept, either over less than 0.2 eV or, if that minimum is no hop away, by a way no higher than its lowest hop. The film wasn't annealed about it. At +1 it's the ion F⁻ at the chosen O's site, or within 2.5 Å of it. At −1, r²SCAN searched for a form that traps two further electrons on metals, of which one lies within 4.2 Å of that site or of the ion. Where there is none, or the level (+1/−1) lies over the conduction edge, it's a shallow donor as far as this search shows, and any such trap is at most metastable. Its starts had the ion at or beside its site, so that form and level are for an ion that has had no time to diffuse away. Parting into a neutral vacancy and a distant ion is often lower, and is estimated apart, where both were calculated. That adds the vacancy's formation energy to that of the added ion that is its cell's lowest in r²SCAN, with no interaction or barrier. Charge 0 wasn't searched, since all three traps of one electron that we tested gave it to the band in a larger cell. A formation energy has the Fermi level at the same method's conduction edge, counts F from ½F₂ and O from ½O₂ at rest, and has Kumagai and Oba's correction for a charge's images. A level (q/q′) is the Fermi level at which those charges' lowest forms tie. Unless they say otherwise, levels are counted from the same method's conduction edge in the perfect cell, with its atoms at rest, so a positive one is in the band. The valence edge is that cell's highest filled level, and a level under it means that the holes would rather be in the band. Two charges' forms may lie at different places, and what is calculated from both then includes the energy of that move. A site that has no such form, as one that traps nothing, has no value. At 30 sites of ten such defects in three compositions, r²SCAN's search was repeated with up to twice the starts and other random shakes. Of their 55 forms, 51 kept their energy within 0.05 eV. The other four differed by 0.3 to 0.5 eV (20 to 35% of r²SCAN's mean gap), two each way, so a search can miss a lower form. The two that fell were among the five traps beside F or Cl, so the level (+1/−1) may well be too high, there by 0.15 eV. In cells four times as large, relaxed again in r²SCAN at the lower cutoff and with no new search, 55 formation energies moved by 0.13 eV, and 39 levels by 0.12 (root mean squares; both about 9% of that gap). Those of charged added O, of two holes and of two trapped electrons moved by up to 0.5. At the same structures, 16 r²SCAN levels differed in VASP by 0.04 eV, and 47 formation energies by 0.08 (root mean squares; 3 and 6% of that gap). From each method's conduction edge, 27 two-electron levels of added O, and of N, F or Cl in an O's place, lay on average 0.60 eV higher in r²SCAN than in the RPA with G₀W₀'s edge, and 0.42 higher in HSE06 (20 and 14% of G₀W₀'s gap). DD-PBE0's and HISS's differed from the RPA's by 2 and 4% of it (root mean squares). No energy or level of this defect in an amorphous film was compared with a measurement, so those and their trends with composition are unchecked. In crystals, the enthalpies of making ZnF₂ and GaF₃ from their metals' oxides and F₂, with O₂ given off, were compared with measured ones, at 298 K and with r²SCAN's harmonic modes. HSE06's were 2.5% off (0.05 eV for each F; a root mean square), within our bar of 0.2 eV, r²SCAN's and DD-PBE0's 3%, and HISS's 6%. In crystalline In₂O₃ and ZnO, r²SCAN's search found no form that traps further electrons. That agrees with measured films of In₂O₃ and (Mg,Zn)O, in which F is a shallow donor, though most of their F gives no carrier. HSE06's gap of amorphous InGaZnO₄ is 21% under measured ones, and DD-PBE0's and HISS's are 8 to 9% over."], "members": [{"member": "cell 1, site 110 (InGaZn)", "note": "Its own metals are GaZn2. One of its forms is shallow in r²SCAN.", "r²SCAN": -0.06, "DD-PBE0": -0.49, "HISS": -0.08, "HSE06, relaxed": -0.17}, {"member": "cell 1, site 167 (InGaZn)", "r²SCAN": -0.03, "HSE06, relaxed": -0.31}, {"member": "cell 2, site 117 (In2Zn2)", "note": "Its own metals are InZn2. One of its forms is shallow in r²SCAN.", "HSE06": -0.09, "DD-PBE0": -0.6, "HISS": -0.38, "HSE06, relaxed": -0.13}, {"member": "cell 2, site 87 (In2Zn)", "note": "Its own metals are InZn. One of its forms is shallow in r²SCAN.", "r²SCAN": 0.08, "HSE06": -0.08, "DD-PBE0": -0.51, "HISS": -0.1}, {"member": "cell 3, site 140 (Ga2Zn)", "note": "Its own metals are GaZn.", "r²SCAN": 0.57, "DD-PBE0": -0.17, "HSE06, relaxed": 0.23}, {"member": "cell 3, site 156 (Ga2Zn)", "note": "Its own metals are In2Zn.", "r²SCAN": 0.34, "HSE06": 0.32, "DD-PBE0": -0.09, "HISS": 0.32, "HSE06, relaxed": 0.29}, {"member": "cell 4, site 124 (In2Zn2)", "note": "Its own metals are InZn2. One of its forms is shallow in r²SCAN.", "HSE06": 0.1, "DD-PBE0": -0.35, "HISS": 0.03, "HSE06, relaxed": 0.05}, {"member": "cell 4, site 93 (Ga2Zn)", "note": "Its own metals are GaZn. One of its forms is shallow in r²SCAN.", "HSE06": 0.56, "DD-PBE0": 0.06, "HISS": 0.34}, {"member": "cell 5, site 109 (Ga2Zn)", "note": "Its own metals are GaZn. ", "r²SCAN": 1.14, "DD-PBE0": 0.41, "HSE06, relaxed": 0.86}, {"member": "cell 5, site 151 (Ga2Zn)", "note": "Its own metals are InGa. One of its forms is shallow in r²SCAN.", "DD-PBE0": 0.06, "HISS": 0.31}, {"member": "cell 6, site 159 (In2Ga)", "note": "One of its forms is shallow in r²SCAN.", "HSE06": 0.37, "DD-PBE0": -0.06, "HISS": 0.27, "HSE06, relaxed": 0.32}, {"member": "cell 6, site 94 (In2Ga)", "note": "Its own metals are In2. One of its forms is shallow in r²SCAN.", "DD-PBE0": 0.51}, {"member": "cell 7, site 142 (Ga2Zn2)", "note": "Its own metals are InZn.", "HSE06": 0.58, "DD-PBE0": 0.14, "HSE06, relaxed": 0.53}, {"member": "cell 7, site 77 (InGaZn)", "note": "Its own metals are InZn.", "r²SCAN": -0.22, "HSE06": -0.34, "DD-PBE0": -0.83, "HSE06, relaxed": -0.37}, {"member": "cell 8, site 117 (InZn2)", "note": "One of its forms is shallow in r²SCAN.", "HSE06": 0.33, "DD-PBE0": -0.07, "HISS": 0.31, "HSE06, relaxed": 0.26}, {"member": "cell 8, site 75 (Ga2Zn)", "note": "Its own metals are Ga2.", "r²SCAN": 0.43, "HSE06": 0.13, "DD-PBE0": -0.34, "HISS": -0.04, "HSE06, relaxed": 0.1}]}, {"quantity": "the Fermi level at which the ion at charge +1 would take two electrons and part into a neutral vacancy and a distant ion, from the conduction edge, in eV", "methods_and_checks": ["Plane-wave PAW DFT in our DFT code, in periodic amorphous cells of about 72 metal atoms that a learned potential quenched and r²SCAN relaxed. r²SCAN found the structures, and the hybrids are single points there. DD-PBE0 has 1/ε∞ of exact exchange, and HISS is a double range-separated hybrid. Each site is an O that was chosen at random, apart from its cell's others. \"HSE06, relaxed\" is no single point, but has each structure converged again in HSE06. At each charge DFT relaxed starting structures about the site. Where a first round of those gave a form of the wanted sort, with an even number of electrons, a learned potential proposed more. The lowest form of that sort was taken, which needn't be the lowest in the cell. Where hops were searched, it then settled, step by step, into any lower minimum that it reaches with its charge kept, either over less than 0.2 eV or, if that minimum is no hop away, by a way no higher than its lowest hop. The film wasn't annealed about it. At +1 it's the ion F⁻ at the chosen O's site, or within 2.5 Å of it. At −1, r²SCAN searched for a form that traps two further electrons on metals, of which one lies within 4.2 Å of that site or of the ion. Where there is none, or the level (+1/−1) lies over the conduction edge, it's a shallow donor as far as this search shows, and any such trap is at most metastable. Its starts had the ion at or beside its site, so that form and level are for an ion that has had no time to diffuse away. Parting into a neutral vacancy and a distant ion is often lower, and is estimated apart, where both were calculated. That adds the vacancy's formation energy to that of the added ion that is its cell's lowest in r²SCAN, with no interaction or barrier. Charge 0 wasn't searched, since all three traps of one electron that we tested gave it to the band in a larger cell. A formation energy has the Fermi level at the same method's conduction edge, counts F from ½F₂ and O from ½O₂ at rest, and has Kumagai and Oba's correction for a charge's images. A level (q/q′) is the Fermi level at which those charges' lowest forms tie. Unless they say otherwise, levels are counted from the same method's conduction edge in the perfect cell, with its atoms at rest, so a positive one is in the band. The valence edge is that cell's highest filled level, and a level under it means that the holes would rather be in the band. Two charges' forms may lie at different places, and what is calculated from both then includes the energy of that move. A site that has no such form, as one that traps nothing, has no value. At 30 sites of ten such defects in three compositions, r²SCAN's search was repeated with up to twice the starts and other random shakes. Of their 55 forms, 51 kept their energy within 0.05 eV. The other four differed by 0.3 to 0.5 eV (20 to 35% of r²SCAN's mean gap), two each way, so a search can miss a lower form. The two that fell were among the five traps beside F or Cl, so the level (+1/−1) may well be too high, there by 0.15 eV. In cells four times as large, relaxed again in r²SCAN at the lower cutoff and with no new search, 55 formation energies moved by 0.13 eV, and 39 levels by 0.12 (root mean squares; both about 9% of that gap). Those of charged added O, of two holes and of two trapped electrons moved by up to 0.5. At the same structures, 16 r²SCAN levels differed in VASP by 0.04 eV, and 47 formation energies by 0.08 (root mean squares; 3 and 6% of that gap). From each method's conduction edge, 27 two-electron levels of added O, and of N, F or Cl in an O's place, lay on average 0.60 eV higher in r²SCAN than in the RPA with G₀W₀'s edge, and 0.42 higher in HSE06 (20 and 14% of G₀W₀'s gap). DD-PBE0's and HISS's differed from the RPA's by 2 and 4% of it (root mean squares). No energy or level of this defect in an amorphous film was compared with a measurement, so those and their trends with composition are unchecked. In crystals, the enthalpies of making ZnF₂ and GaF₃ from their metals' oxides and F₂, with O₂ given off, were compared with measured ones, at 298 K and with r²SCAN's harmonic modes. HSE06's were 2.5% off (0.05 eV for each F; a root mean square), within our bar of 0.2 eV, r²SCAN's and DD-PBE0's 3%, and HISS's 6%. In crystalline In₂O₃ and ZnO, r²SCAN's search found no form that traps further electrons. That agrees with measured films of In₂O₃ and (Mg,Zn)O, in which F is a shallow donor, though most of their F gives no carrier. HSE06's gap of amorphous InGaZnO₄ is 21% under measured ones, and DD-PBE0's and HISS's are 8 to 9% over."], "members": [{"member": "cell 1, site 110 (InGaZn)", "HSE06": 0.22, "DD-PBE0": -0.29, "HISS": -0.14}, {"member": "cell 1, site 167 (InGaZn)", "HSE06": 0.25, "HISS": -0.05}, {"member": "cell 2, site 117 (In2Zn2)", "note": "A form of it settled lower while its hops were searched.", "HSE06": 0.63, "DD-PBE0": 0.05, "HISS": 0.14, "HSE06, relaxed": 0.57}, {"member": "cell 2, site 87 (In2Zn)", "r²SCAN": 0.58, "HSE06": 0.34, "HISS": 0.06, "HSE06, relaxed": 0.3}, {"member": "cell 3, site 140 (Ga2Zn)", "r²SCAN": 0.63, "HSE06": 0.62, "HISS": 0.6, "HSE06, relaxed": 0.58}, {"member": "cell 3, site 156 (Ga2Zn)", "r²SCAN": 0.45, "HSE06": 0.31, "DD-PBE0": -0.14, "HISS": 0.12, "HSE06, relaxed": 0.27}, {"member": "cell 4, site 124 (In2Zn2)", "r²SCAN": 0.77, "DD-PBE0": 0.03}, {"member": "cell 4, site 93 (Ga2Zn)", "HSE06": 0.53, "DD-PBE0": 0.02, "HISS": 0.19, "HSE06, relaxed": 0.5}, {"member": "cell 5, site 151 (Ga2Zn)", "r²SCAN": 0.37, "HSE06": 0.2, "DD-PBE0": -0.3, "HISS": -0.08, "HSE06, relaxed": 0.17}, {"member": "cell 6, site 159 (In2Ga)", "r²SCAN": 0.74, "HSE06": 0.57, "DD-PBE0": 0.09, "HISS": 0.35, "HSE06, relaxed": 0.51}, {"member": "cell 6, site 94 (In2Ga)", "note": "A form of it settled lower while its hops were searched.", "r²SCAN": 0.38, "DD-PBE0": -0.35, "HISS": -0.13, "HSE06, relaxed": 0.1}, {"member": "cell 7, site 142 (Ga2Zn2)", "note": "A form of it settled lower while its hops were searched.", "r²SCAN": 0.68, "HSE06": 0.58, "DD-PBE0": 0.1, "HISS": 0.34}, {"member": "cell 7, site 77 (InGaZn)", "r²SCAN": 0.37, "HSE06": 0.2, "HISS": -0.08, "HSE06, relaxed": 0.16}, {"member": "cell 8, site 117 (InZn2)", "r²SCAN": 0.44, "DD-PBE0": -0.2, "HISS": 0.04, "HSE06, relaxed": 0.25}, {"member": "cell 8, site 75 (Ga2Zn)", "r²SCAN": 0.59, "HSE06": 0.41, "DD-PBE0": -0.04, "HISS": 0.23, "HSE06, relaxed": 0.37}]}, {"quantity": "the energy of filling the same site's vacancy from ½F₂, from charge 0 to +1, with electrons at the conduction edge, in eV"}, {"quantity": "the energy of filling the same site's vacancy from ½F₂, from charge +2 to +1, with electrons at the conduction edge, in eV"}, {"quantity": "the barrier of the lowest hop found at charge +1 (F moves to another place), in eV"}]}